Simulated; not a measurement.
{"series": "Wet etching by HCl, with 3 further water molecules: Ge–OGeH₃, with GeH₃ or OH on the centre", "what_changes": "the number of OH groups on the centre", "about": "These values are gathered from the members' own records, and the series may have further members that aren't given here. A pair of members is compared in the methods that have both. The methods disagree on it if two put it in opposite orders, each by more than any stated margin, and it's otherwise too close to tell if one is within that margin. Signs are counted likewise. A percentage is null where the mean size is within the margin. Agreement between methods doesn't show that they're right.", "quantities": [{"quantity": "the free-energy barrier at 25 °C, in kJ/mol, as the largest rise from the separate reactants, their complex or an intermediate", "methods_and_checks": ["Each cluster is a free molecule, whose name gives the bond that breaks after a dash, or as atoms 1 and 2 of its SMILES, and one step's rate isn't a film's etch rate. The functionals' values are def2-TZVPD single points by PySCF 2.15.1, in SMD water unless another continuum is named, on B3LYP-D4's structures, which a learned potential proposed, and with B3LYP-D4's vibrations. Any CCSD(T) is Psi4 1.11's DLPNO, with MP2's correction to the basis limit and ωB97M-V's solvation. The separate reactants are the cluster alone, and the etchant with its waters, each at 1 mol/L but for water, which is pure. Every method's barrier is along the path whose top is the lowest found by ωB97M-V, though it may start from a minimum beside that path, and every method's highest free energy is on that same path, which needn't be the lowest by the other methods. These calculations missed their check against measurements. ωB97M-V's barriers are 13 kJ/mol (17%) off on average for molecules in water, and order 49 of 53 clearly different pairs rightly, but its differences are about as far off as the measured ones are large. Against films' etch rates it's 27 kJ/mol (30%) off for Si, Ge and their compounds, and 44 (54%) too low for metals' oxides. It orders only 24 of 35 clear pairs of films rightly, and wrongly makes nitride faster than silica in dilute HF, and Ge slower than Si in H₂O₂.", "The etchant's parts start together, and the cost of bringing them together from a dilute bath is left out."], "members": [{"member": "Ge(GeH₃)₃–OGeH₃", "note": "Associative. Its zero leaves out the coming together of Cl⁻ and H₃O⁺ from a dilute bath, whose free energy is +22 kJ/mol by ωB97M-V at 1 mol/L, from three waters round each. Its record lists a doubt.", "ωB97M-V": 22.8, "PBE0-D3(BJ)": 32.6, "LC-ωPBE-D3(BJ)": 26.2, "ωB97M-V in C-PCM": 31.3}, {"member": "Ge(GeH₃)₂(OH)–OGeH₃", "note": "Associative. Its zero leaves out the coming together of Cl⁻ and H₃O⁺ from a dilute bath, whose free energy is +22 kJ/mol by ωB97M-V at 1 mol/L, from three waters round each.", "ωB97M-V": 18.0, "PBE0-D3(BJ)": 19.9, "r²SCAN-D4": 20.6, "LC-ωPBE-D3(BJ)": 20.5, "ωB97M-V in C-PCM": 11.7}, {"member": "Ge(GeH₃)(OH)₂–OGeH₃", "note": "Associative. Its zero leaves out the coming together of Cl⁻ and H₃O⁺ from a dilute bath, whose free energy is +22 kJ/mol by ωB97M-V at 1 mol/L, from three waters round each.", "ωB97M-V": 17.5, "PBE0-D3(BJ)": 21.4, "r²SCAN-D4": 24.5, "LC-ωPBE-D3(BJ)": 20.4, "ωB97M-V in C-PCM": 13.6}, {"member": "Ge(OH)₃–OGeH₃", "note": "Associative. Its zero leaves out the coming together of Cl⁻ and H₃O⁺ from a dilute bath, whose free energy is +22 kJ/mol by ωB97M-V at 1 mol/L, from three waters round each.", "ωB97M-V": 25.6, "PBE0-D3(BJ)": 31.2, "r²SCAN-D4": 31.5, "LC-ωPBE-D3(BJ)": 32.4}]}, {"quantity": "the path's highest free energy above the separate reactants at 25 °C, in kJ/mol", "methods_and_checks": ["Each cluster is a free molecule, whose name gives the bond that breaks after a dash, or as atoms 1 and 2 of its SMILES, and one step's rate isn't a film's etch rate. The functionals' values are def2-TZVPD single points by PySCF 2.15.1, in SMD water unless another continuum is named, on B3LYP-D4's structures, which a learned potential proposed, and with B3LYP-D4's vibrations. Any CCSD(T) is Psi4 1.11's DLPNO, with MP2's correction to the basis limit and ωB97M-V's solvation. The separate reactants are the cluster alone, and the etchant with its waters, each at 1 mol/L but for water, which is pure. Every method's barrier is along the path whose top is the lowest found by ωB97M-V, though it may start from a minimum beside that path, and every method's highest free energy is on that same path, which needn't be the lowest by the other methods. These calculations missed their check against measurements. ωB97M-V's barriers are 13 kJ/mol (17%) off on average for molecules in water, and order 49 of 53 clearly different pairs rightly, but its differences are about as far off as the measured ones are large. Against films' etch rates it's 27 kJ/mol (30%) off for Si, Ge and their compounds, and 44 (54%) too low for metals' oxides. It orders only 24 of 35 clear pairs of films rightly, and wrongly makes nitride faster than silica in dilute HF, and Ge slower than Si in H₂O₂.", "The etchant's parts start together, and the cost of bringing them together from a dilute bath is left out."], "members": [{"member": "Ge(GeH₃)₃–OGeH₃", "ωB97M-V": 22.8, "PBE0-D3(BJ)": 32.6, "LC-ωPBE-D3(BJ)": 26.2, "ωB97M-V in C-PCM": 31.3}, {"member": "Ge(GeH₃)₂(OH)–OGeH₃", "ωB97M-V": 18.0, "PBE0-D3(BJ)": 19.9, "r²SCAN-D4": 20.6, "LC-ωPBE-D3(BJ)": 20.5, "ωB97M-V in C-PCM": 11.7}, {"member": "Ge(GeH₃)(OH)₂–OGeH₃", "ωB97M-V": 17.5, "PBE0-D3(BJ)": 21.4, "r²SCAN-D4": 24.5, "LC-ωPBE-D3(BJ)": 20.4, "ωB97M-V in C-PCM": 13.6}, {"member": "Ge(OH)₃–OGeH₃", "ωB97M-V": 25.6, "PBE0-D3(BJ)": 31.2, "r²SCAN-D4": 31.5, "LC-ωPBE-D3(BJ)": 32.4}]}, {"quantity": "the free energy of the whole reaction with the neutral reagent, between separate molecules with no explicit water at 25 °C, in kJ/mol", "methods_and_checks": ["Each cluster is a free molecule, whose name gives the bond that breaks after a dash, or as atoms 1 and 2 of its SMILES, and one step's rate isn't a film's etch rate. The functionals' values are def2-TZVPD single points by PySCF 2.15.1, in SMD water unless another continuum is named, on B3LYP-D4's structures, which a learned potential proposed, and with B3LYP-D4's vibrations. Any CCSD(T) is Psi4 1.11's DLPNO, with MP2's correction to the basis limit and ωB97M-V's solvation. The separate reactants are the cluster alone, and the etchant with its waters, each at 1 mol/L but for water, which is pure.", "Against eight measured equilibria, ωB97M-V's net reactions are 28 kJ/mol (109%) too favourable for the four in which HF replaces a borate's OH, and 6 (47%) off on average for the rest."], "members": [{"member": "Ge(GeH₃)₃–OGeH₃", "ωB97M-V": -66.2, "PBE0-D3(BJ)": -69.2, "r²SCAN-D4": -64.1, "LC-ωPBE-D3(BJ)": -61.5, "ωB97M-V in C-PCM": -57.9}, {"member": "Ge(GeH₃)₂(OH)–OGeH₃", "ωB97M-V": -53.4, "PBE0-D3(BJ)": -57.6, "r²SCAN-D4": -53.0, "LC-ωPBE-D3(BJ)": -48.7, "CCSD(T)": -51.7, "ωB97M-V in C-PCM": -45.6}, {"member": "Ge(GeH₃)(OH)₂–OGeH₃", "ωB97M-V": -40.4, "PBE0-D3(BJ)": -44.9, "r²SCAN-D4": -41.2, "LC-ωPBE-D3(BJ)": -35.7, "CCSD(T)": -37.5, "ωB97M-V in C-PCM": -33.8}, {"member": "Ge(OH)₃–OGeH₃", "ωB97M-V": -27.7, "PBE0-D3(BJ)": -33.3, "r²SCAN-D4": -29.8, "LC-ωPBE-D3(BJ)": -25.3, "CCSD(T)": -24.7, "ωB97M-V in C-PCM": -21.4}], "agreement": {"margin": 4.0, "all methods": {"on_each_member's_sign": {"agree": 4, "disagree": 0}, "on_each_pair's_order": {"agree": 6, "disagree": 0}}, "PBE0-D3(BJ) against ωB97M-V": {"on_each_member's_sign": {"agree": 4, "disagree": 0}, "on_each_pair's_order": {"agree": 6, "disagree": 0}, "mean_difference": -4.33, "mean_absolute_difference_as_percent_of_the_mean_size": 9.2, "mean_absolute_difference_in_changes_between_members_as_percent_of_their_mean_size": 6.3}, "r²SCAN-D4 against ωB97M-V": {"on_each_member's_sign": {"agree": 4, "disagree": 0}, "on_each_pair's_order": {"agree": 6, "disagree": 0}, "mean_difference": -0.1, "mean_absolute_difference_as_percent_of_the_mean_size": 2.9, "mean_absolute_difference_in_changes_between_members_as_percent_of_their_mean_size": 10.7}, "LC-ωPBE-D3(BJ) against ωB97M-V": {"on_each_member's_sign": {"agree": 4, "disagree": 0}, "on_each_pair's_order": {"agree": 6, "disagree": 0}, "mean_difference": 4.12, "mean_absolute_difference_as_percent_of_the_mean_size": 8.8, "mean_absolute_difference_in_changes_between_members_as_percent_of_their_mean_size": 5.4}, "ωB97M-V in C-PCM against ωB97M-V": {"on_each_member's_sign": {"agree": 4, "disagree": 0}, "on_each_pair's_order": {"agree": 6, "disagree": 0}, "mean_difference": 7.25, "mean_absolute_difference_as_percent_of_the_mean_size": 15.5, "mean_absolute_difference_in_changes_between_members_as_percent_of_their_mean_size": 5.6}, "CCSD(T) against ωB97M-V": {"on_each_member's_sign": {"agree": 3, "disagree": 0}, "on_each_pair's_order": {"agree": 3, "disagree": 0}, "mean_difference": 2.53, "mean_absolute_difference_as_percent_of_the_mean_size": 6.3, "mean_absolute_difference_in_changes_between_members_as_percent_of_their_mean_size": 5.1}}}]}